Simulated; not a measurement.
{"formula": "CoPtAsO6", "space_group": "P-31c", "property": "magnetocrystalline anisotropy and orbital moments", "method": {"name": "r²SCAN with spin–orbit coupling, by second variation with a local stand-in for r²SCAN's exchange–correlation kernel in the spins' response", "program": "dft", "known_error": "On 20 ferromagnetic metals in our tests, given their measured structures and orders, it had the measured easy direction for 15 and the anisotropy constant within a factor of two for 10, but another order can reverse its sign."}, "notes": ["These values belong to the calculated collinear order, which may well not be the real one, and another order would have others.", "The finest k-mesh has 2,560 points, with 109 empty bands and a smearing of 0.1 eV.", "The remaining notes are on the crystal's structure and ground state.", "r²SCAN+U can choose the wrong magnetic order, or give one to a crystal that really has none."], "caution": "The crystal's structure or ground state is in some doubt; see the notes after the results.", "values": {"anisotropy_constant_MJ_per_m3": null}, "structure": {"cell": {"a": 4.987, "c": 8.626}, "sites": [["Co", "2b", 0, 0, 0], ["Pt", "2c", "1/3", "2/3", 0.25], ["As", "2d", "2/3", "1/3", 0.25], ["O", "12i", 0.021, 0.3615, 0.6329]], "relaxed_in": "r²SCAN+U (U = 2.3 eV on Co)", "starting_structure": "a calculated one from the Alexandria database"}, "ground_state": {"method": "r²SCAN+U", "program": "dft", "energy_above_hull_meV_per_atom": 41, "magnetic_order": "ferromagnetic", "kind_of_order_is_decided_in_this_method": false}, "notes_on_the_results": {"notes": ["None of the figures below is given as a value, since it is an oxide or a halide that comes out as a metal, which is often false and then spoils the anisotropy.", "Spin–orbit coupling is added to the collinear state by second variation. In r²SCAN the spin moments within atomic spheres are Co 2.82, Pt 0.15, O 0.14 μB. This calculation leaves out the U, so its moments and gap differ from the ground state's. The net spin moment gives μ₀M = 0.50 T.", "The spins come out lying in the plane at right angles to c. Along c they cost 1.12 meV per magnetic atom more, so K = −1.93 MJ/m³, to within about 0.24 from the k-points and their smearing.", "Orbital moments within atomic spheres, in second variation, with the spins along c and then along [1 −1 0], and positive where parallel to the atom's spin: Co 0.099 and 0.084; Pt 0.015 and 0.050; O 0.001 and 0.004 μB.", "The remaining notes are on the crystal's structure and ground state.", "The magnetic order is undecided, since the lowest states are too close to rank with confidence.", "The Co ions lie on a symmetry axis and, by a rough count from the net moment, may have their d level partly filled. Uniform strains that split it led to no clearly lower state, but no run started from a Jahn–Teller distortion that alternates from ion to ion. So r²SCAN+U could have missed a gap that needs such a distortion, or an order of the orbitals or charges.", "The crystal comes out as a metal with its U, which suits insulators: a U favours moments, and an order of charges or orbitals that would open a gap can be missed.", "Spin–orbit coupling takes the ground state's density of states at the Fermi level from 0.35 to 0.42 per eV per atom."]}, "run_times": {"this_property": ["r²SCAN single point with force-theorem magnetic anisotropy, 2 runs (18 atoms, 320 k-points, spin-polarised): 54 s and 2.3 min (2,560-point k-mesh for the non-self-consistent bands) on 16 vCPUs (AMD EPYC).", "pymatgen, Ewald sums of magnetic dipoles: 2 s on 4 vCPUs (Intel Xeon).", "Together these used 51 vCPU-minutes."]}}